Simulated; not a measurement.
{"formula": "CdSiAsP", "space_group": "I2_12_12_1", "property": "surface energy and band edges", "of": {"face": "(1 1 0)", "terminations": ["As, with CdSi at 0.16 Å beneath it as cut", "P, with CdSi at 0.20 Å beneath it as cut"]}, "method": {"name": "r²SCAN on a slab, with HSE06 for the band edges that are marked so", "program": "dft", "known_error": "In our tests on ten faces, ionisation energies were on average 0.4 eV off in HSE06 and 0.8 in r²SCAN, and up to 1.1 and 1.7 too low (MgO), and seven faces' affinities 0.3 and 0.4 eV off on average, and up to 0.9 and 1.2; the surface energy is untested."}, "notes": ["The band edges are the crystal's own, and leave out the face's states in the gap, which either side may hold.", "The cut breaks 2.3 Cd–As (2.63 Å), 2.3 Cd–P (2.59 Å), 2.3 Si–As (2.35 Å) and 2.3 Si–P (2.27 Å) bonds per nm², for the two new faces together.", "The slab's two sides differ, so its energy and stress are their means, and any pair of numbers is in the order of the terminations.", "The slab is bare and stoichiometric. A learned potential (PET-OMat) chose its cut and starting positions, from which r²SCAN relaxed it, with its middle held. A reconstruction may have been missed.", "The remaining notes are on the crystal's structure and ground state.", "The gap in r²SCAN is typically 20 to 30% too narrow, by our tests."], "structure": {"cell": {"a": 5.766, "b": 5.846, "c": 10.705}, "sites": [["Cd", "4c", 0, 0.25, 0.1173], ["Si", "4c", 0, 0.25, 0.6208], ["As", "4a", 0.2884, 0, 0.25], ["P", "4b", 0.25, 0.5485, 0]], "relaxed_in": "r²SCAN", "starting_structure": "a calculated one, made by putting other elements into a structure from the Materials Project or the Crystallography Open Database and relaxing it with the learned potential PET-OMat", "slab": {"atoms": 40, "thickness_A": 20.5, "surface_cell": {"a": 6.75, "b": 6.75, "gamma": 105.0}}}, "values": {"mean_surface_energy_J_per_m2": 0.7, "ionisation_energy_eV": [5.34, 5.35], "electron_affinity_eV": [3.85, 3.86], "ionisation_energy_hse06_eV": [5.55, 5.56], "electron_affinity_hse06_eV": [3.7, 3.72], "empty_surface_states_below_conduction_bottom_eV": 0.43, "mean_tensile_surface_stress_averaged_over_directions_N_per_m": 0.9, "outer_atoms_move_out_from_slab_middle_A": [{"As": 0.41}, {"P": 0.25}]}, "ground_state": {"method": "r²SCAN", "program": "dft", "energy_above_hull_meV_per_atom": 6, "magnetic_order": "none"}, "run_times": {"this_property": ["The learned potential PET-OMat, first guess at the structure, which DFT may not use (8 atoms): 16 s on 4 vCPUs (Intel Xeon).", "The learned potential PET-OMat, screening and relaxations of candidate slabs, 3 runs (at most 128 atoms): from 59 s (1 face) to 4.7 min (14 faces) on 16 vCPUs (Intel Xeon), summing to 7.3 min.", "r²SCAN single point, 14 runs: from 13 s (16 atoms, 105 k-points) to 2.3 min (32 atoms, 90 k-points, cell with vacuum) on 16 vCPUs (AMD EPYC), summing to 13 min.", "r²SCAN single point, 6 runs: from 7 s (8 atoms, 54 k-points) to 38 s (24 atoms, 9 k-points, cell with vacuum) on 4 vCPUs (AMD EPYC), summing to 2.1 min.", "r²SCAN relaxation in a fixed cell, 6 runs (cell with vacuum): from 26 s (24 atoms, 9 k-points, 6 steps) to 1.8 min (64 atoms, 8 k-points, 7 steps) on 16 vCPUs (AMD EPYC), summing to 6.0 min.", "r²SCAN single point with band energies, 3 runs (cell with vacuum): from 67 s (40 atoms, 9 k-points, bands at 20 k-points) to 2.9 min (64 atoms, 15 k-points, bands at 18 k-points) on 16 vCPUs (AMD EPYC), summing to 6.9 min.", "r²SCAN single point with band energies, 2 runs (8 atoms, bands at 1 k-point): 7 s (48 k-points) and 8 s (75 k-points) on 4 vCPUs (AMD EPYC).", "HSE06 single point with band energies (8 atoms, 75 k-points, bands at 5 k-points): 32 s on 16 vCPUs (AMD EPYC).", "HSE06 single point, 2 runs (cell with vacuum): 3.4 min (24 atoms, 4 k-points) and 29 min (48 atoms, 6 k-points) on 16 vCPUs (AMD EPYC).", "Together these used 18 vCPU-hours.", "These runs were for 5 cuts of its faces together."]}}